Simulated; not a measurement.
{"series": "A molecule parts over two of the surface's atoms (the proton's relay: H₂O; the surface: amorphous Ta₂O₅ with 4.7 OH per nm²; the atoms to which its halves are drawn: Ta and OH)", "what_changes": "the etchant", "about": "These values are gathered from the members' own records, and the series may have further members that aren't given here. A pair of members is compared in the methods that have both. The methods disagree on it if two put it in opposite orders, each by more than any stated margin, and it's otherwise too close to tell if one is within that margin. Signs are counted likewise. A percentage is null where the mean size is within the margin. Agreement between methods doesn't show that they're right.", "quantities": [{"quantity": "the adsorption energy, in eV", "methods_and_checks": ["Plane-wave PAW DFT on slabs in VASP 6.6.1, with no zero-point terms. A learned potential proposed the structures, r²SCAN+rVV10 converged them, and any other method is a single point on those. This sort of step hasn't been checked against measurements. Where 17 saddles from the same search were set against experiments, mostly for small molecules on silicon and metals, r²SCAN+rVV10's energy from the gas was off by 0.38 eV on average (70% of their mean size), and too low in 16. These checks, and any counts of repeated searches, are from calculations in our DFT code, another code. The quickest 26 of 28 steps that were searched afresh in both codes had the same sort of outcome, though in one a search found only a part of the path. Their r²SCAN+rVV10 barriers and other energies differed by a mean 0.018 eV (under 2%), and by at most 0.05 eV but for two reaction energies (0.13 and 0.28 eV), whose searches probably found different products. The other 2 weren't compared. RPBE has no dispersion term, so can put a state that dispersion binds, as it does a large adsorbed molecule, far too high. The methods' agreement is therefore also counted without it."], "members": [{"member": "HCl", "note": "Its own record lists a doubt. Its path starts with one bond already parted, for which no saddle was located. Its path starts after some of the surface's atoms have changed their bonds, whose barrier wasn't calculated.", "r²SCAN+rVV10": -1.24, "HSE06-D3(BJ)": -1.17, "rev-vdW-DF2": -1.13, "RPBE": -0.4}, {"member": "HF", "note": "Its own record lists a doubt.", "r²SCAN+rVV10": -1.72, "HSE06-D3(BJ)": -1.58, "rev-vdW-DF2": -1.6, "RPBE": -0.94}], "agreement": {"margin": 0.03, "all methods but RPBE": {"on_each_member's_sign": {"agree": 2, "disagree": 0}, "on_each_pair's_order": {"agree": 1, "disagree": 0}}, "all methods": {"on_each_member's_sign": {"agree": 2, "disagree": 0}, "on_each_pair's_order": {"agree": 1, "disagree": 0}}, "HSE06-D3(BJ) against r²SCAN+rVV10": {"on_each_member's_sign": {"agree": 2, "disagree": 0}, "on_each_pair's_order": {"agree": 1, "disagree": 0}, "mean_difference": 0.105, "mean_absolute_difference_as_percent_of_the_mean_size": 7.1, "mean_absolute_difference_in_changes_between_members_as_percent_of_their_mean_size": 14.6}, "rev-vdW-DF2 against r²SCAN+rVV10": {"on_each_member's_sign": {"agree": 2, "disagree": 0}, "on_each_pair's_order": {"agree": 1, "disagree": 0}, "mean_difference": 0.115, "mean_absolute_difference_as_percent_of_the_mean_size": 7.8, "mean_absolute_difference_in_changes_between_members_as_percent_of_their_mean_size": 2.1}, "RPBE against r²SCAN+rVV10": {"on_each_member's_sign": {"agree": 2, "disagree": 0}, "on_each_pair's_order": {"agree": 1, "disagree": 0}, "mean_difference": 0.81, "mean_absolute_difference_as_percent_of_the_mean_size": 54.7, "mean_absolute_difference_in_changes_between_members_as_percent_of_their_mean_size": 12.5}}}, {"quantity": "the reaction energy, in eV", "methods_and_checks": ["Plane-wave PAW DFT on slabs in VASP 6.6.1, with no zero-point terms. A learned potential proposed the structures, r²SCAN+rVV10 converged them, and any other method is a single point on those. This sort of step hasn't been checked against measurements. Where 17 saddles from the same search were set against experiments, mostly for small molecules on silicon and metals, r²SCAN+rVV10's energy from the gas was off by 0.38 eV on average (70% of their mean size), and too low in 16. These checks, and any counts of repeated searches, are from calculations in our DFT code, another code. The quickest 26 of 28 steps that were searched afresh in both codes had the same sort of outcome, though in one a search found only a part of the path. Their r²SCAN+rVV10 barriers and other energies differed by a mean 0.018 eV (under 2%), and by at most 0.05 eV but for two reaction energies (0.13 and 0.28 eV), whose searches probably found different products. The other 2 weren't compared. RPBE has no dispersion term, so can put a state that dispersion binds, as it does a large adsorbed molecule, far too high. The methods' agreement is therefore also counted without it."], "members": [{"member": "HCl", "note": "Its own record lists a doubt. Its path starts after some of the surface's atoms have changed their bonds, whose barrier wasn't calculated. It's to the lowest product found. The path's own is +0.77 eV in r²SCAN+rVV10.", "r²SCAN+rVV10": -0.42, "HSE06-D3(BJ)": -0.54, "rev-vdW-DF2": -0.41, "RPBE": -0.4}, {"member": "HF", "note": "Its own record lists a doubt. It's to the lowest product found, which is at another bond or site than the path. The path's own is -0.41 eV in r²SCAN+rVV10.", "r²SCAN+rVV10": -0.57, "HSE06-D3(BJ)": -0.53, "rev-vdW-DF2": -0.53, "RPBE": -0.61}], "agreement": {"margin": 0.03, "all methods but RPBE": {"on_each_member's_sign": {"agree": 2, "disagree": 0}, "on_each_pair's_order": {"agree": 0, "disagree": 0, "too_close_to_tell": 1}}, "all methods": {"on_each_member's_sign": {"agree": 2, "disagree": 0}, "on_each_pair's_order": {"agree": 0, "disagree": 0, "too_close_to_tell": 1}}, "HSE06-D3(BJ) against r²SCAN+rVV10": {"on_each_member's_sign": {"agree": 2, "disagree": 0}, "on_each_pair's_order": {"agree": 0, "disagree": 0, "too_close_to_tell": 1}, "mean_difference": -0.04, "mean_absolute_difference_as_percent_of_the_mean_size": 16.2, "mean_absolute_difference_in_changes_between_members_as_percent_of_their_mean_size": 106.7}, "rev-vdW-DF2 against r²SCAN+rVV10": {"on_each_member's_sign": {"agree": 2, "disagree": 0}, "on_each_pair's_order": {"agree": 1, "disagree": 0}, "mean_difference": 0.025, "mean_absolute_difference_as_percent_of_the_mean_size": 5.1, "mean_absolute_difference_in_changes_between_members_as_percent_of_their_mean_size": 20.0}, "RPBE against r²SCAN+rVV10": {"on_each_member's_sign": {"agree": 2, "disagree": 0}, "on_each_pair's_order": {"agree": 1, "disagree": 0}, "mean_difference": -0.01, "mean_absolute_difference_as_percent_of_the_mean_size": 6.1, "mean_absolute_difference_in_changes_between_members_as_percent_of_their_mean_size": 40.0}}}]}